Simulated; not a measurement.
{"material": "amorphous SrTiO₃", "defect": "Eu in place of Sr", "method": "These results are calculated by density functional theory, in the hybrid HSE06 unless a key names another functional. The film is modelled by 6 periodic cells, with no surface, which were chosen from 8 for a low energy and a wide gap. First the learned potential PET-MAD-S 1.6 quenched them from the melt at about 60 K/ps, with springs to keep hot anions from pairing. r²SCAN then aged each by keeping whichever of over 100 local disturbances lowered it, and r²SCAN+rVV10 relaxed it to zero stress. Plain r²SCAN then relaxed its atoms once more. Each site is a random Sr atom of a cell. The film only relaxes about the defect, and isn't melted or annealed with it, so an impurity that was there during growth may be bonded otherwise. Our plane-wave PAW DFT code relaxed each charge at fixed volume and spin, first in r²SCAN (500 eV) from distorted starts and from the neighbouring charges' structures, and then in HSE06 (450 eV) from the best of those, at Γ. Spin–orbit coupling and zero-point motion are left out. Charged cells have Kumagai and Oba's correction, and vertical levels that of Gake et al., both in our own code, with the film's dielectric constants from perturbation theory in r²SCAN, at Γ in one to three of its cells.", "known_error": "In our tests, mostly on vacancies, H and main-group guests in oxides and nitrides, a site's thermodynamic level in HSE06 moved by 0.05 eV in VASP at the same structures (root mean square), by 0.2 in a cell four times as large, and by 0.2 with 60% more starts, which moved a mean of six sites by 0.1. Most hardly moved, and a few by 1 eV or more. Those starts moved HSE06's vertical levels by 0.4 eV, and formation energies in both HSE06 and r²SCAN by 0.2, apart from two sites in Si₃N₄. Where we compared them, HSE06's gaps of such cells lay from about 1.5 eV under measured ones (SiO₂ and AlN) to about 1 over (Nb₂O₅), so whether a level near an edge is in a real film's gap isn't settled.", "check_against_measurements": "In HSE06, eleven vertical levels in amorphous oxides were 0.9 eV from measured absorption, photoemission and detrapping energies (root mean square), which misses our bar of 0.6, though an absorption also has the attraction that these leave out. The error in a change was 1.2 eV, against 2.1 for predicting none. HSE06's thermodynamic levels in two silicate glasses failed against redox potentials in melts: under 80% of pairs were in order, and changes were worse than predicting none. A melt compensates each charge and these cells don't, and the errors follow the defect's charge, by about 1 eV for each unit.", "warnings": ["Where a relaxed state has an unpaired hole on the film's anions, its spin was only tried parallel to the 4f shell's."], "definitions": "A level is the Fermi level at which two relaxed charges are equal in energy, whatever barrier lies between them. A vertical level keeps the atoms of its first charge, and has no attraction between electron and hole. Each method's edges are its own highest filled and lowest empty levels of the same cell with nothing added. They can be tail states, and they and the film's own traps can lie on the miscoordinated atoms that a fast quench leaves. U is the level at which a charge gains an electron less that at which it loses one. It is given only at sites where every carrier is on or beside the defect, and the spin on the Eu changes in both steps with no bond between anions made or broken, so its mean needn't be the difference of the mean levels. A carrier counts as spread if under about half of it lies in a sphere of 15 atoms' volume. So small a cell can't hold a shallow, hydrogen-like state. A state with no unpaired electron is spin-restricted. Each method has its own state of each charge, which is the lowest that it found, except that one with a spread carrier has to be 0.7 eV lower to count, and one with a carrier trapped elsewhere 0.5 eV. Charges that weren't tried can be lower, as the film itself can trap further carriers. A bond is any contact within 0.45 Å of the covalent radii's sum that no third atom bridges at over 80°. Formation energies have the Fermi level at the method's own valence edge, and exchange atoms with distorted bcc Eu and fcc Sr. They leave out what the glass itself gained, where undoing the defect shows a gain. If the Eu held all the change, its formal valence would be the charge plus 2. An atom's spin or share is that in its Voronoi cell.", "charges_tried": ["+1", "0", "−1"], "site": "1 of 6", "place_angstrom": [6.41, 1.33, 10.59], "bonds_of_the_Sr_that_was_there_in_r2scan": "O at 2.38, O at 2.44, O at 2.49, O at 2.60, O at 2.77, O at 2.79, O at 2.86 Å", "the_host_cells_atoms_by_number_of_bonds_in_r2scan": {"O": {"2": 1, "3": 10, "4": 48, "5": 4}, "Sr": {"5": 1, "6": 8, "7": 9, "8": 2, "9": 1}, "Ti": {"4": 3, "5": 17, "6": 1}}, "structure_before_relaxing_made_from_the_r2scan_host": {"lattice_angstrom": [[11.994, 0.197, -0.07], [0.201, 11.336, -0.005], [-0.07, -0.004, 11.372]], "positions_angstrom": {"O1": [6.09, 8.3, 1.31], "O2": [8.15, 10.13, 2.03], "O3": [11.66, 6.28, 7.57], "O4": [7.98, 3.08, 9.49], "O5": [3.28, 1.08, 1.84], "O6": [11.63, 4.36, 5.38], "O7": [2.01, 10.99, 9.02], "O8": [2.81, 3.85, 11.35], "O9": [4.29, 8.59, 3.77], "O10": [4.57, 6.21, 6.35], "O11": [7.09, 2.88, 3.78], "O12": [4.93, 10.62, 11.41], "O13": [2.31, 11.49, 6.18], "O14": [8.12, 6.04, 11.34], "O15": [1.12, 10.56, 0.79], "O16": [10.09, 4.33, 10.76], "O17": [11.24, 0.11, 7.97], "O18": [6.34, 3.1, 7.26], "O19": [0.9, 2.16, 8.48], "O20": [9.25, 8.57, 6.23], "O21": [9.56, 2.93, 4.23], "O22": [7.79, 4.93, 5.82], "O23": [4.37, 6.12, -0.12], "O24": [10.22, 0.07, 12.96], "O25": [8.97, 10.88, 7.54], "O26": [0.01, 1.77, 0.14], "O27": [7.5, 10.69, 4.61], "O28": [1.39, 10.62, 3.68], "O29": [10.06, -0.73, 5.0], "O30": [4.81, 1.34, 4.69], "O31": [5.45, 10.7, 2.8], "O32": [4.74, 3.23, 2.61], "O33": [8.25, 8.43, 8.92], "O34": [5.12, 7.76, 8.53], "O35": [9.58, 11.14, 10.25], "O36": [4.48, 2.45, 9.77], "O37": [12.39, 13.31, 2.86], "O38": [6.13, 3.93, 0.17], "O39": [0.68, 5.22, 2.01], "O40": [6.35, 1.45, 1.65], "O41": [8.4, 3.33, 1.28], "O42": [7.12, 8.16, 4.42], "O43": [5.22, 9.85, 6.03], "O44": [9.83, 8.31, 3.54], "O45": [2.27, 2.15, 4.55], "O46": [6.62, 10.97, 8.75], "O47": [-0.22, 1.33, 5.84], "O48": [4.57, 4.8, 8.81], "O49": [4.4, 1.14, 7.47], "O50": [8.0, 5.59, 8.46], "O51": [9.63, 3.23, 7.26], "O52": [2.21, 7.55, 1.83], "O53": [7.51, 9.99, 11.02], "O54": [2.61, 8.08, 7.53], "O55": [3.04, 5.38, 3.61], "O56": [10.24, 8.73, 0.45], "O57": [9.45, 5.47, 3.42], "O58": [0.33, 7.6, 9.86], "O59": [11.9, 8.99, 7.14], "O60": [0.78, 7.37, 4.32], "O61": [3.47, 3.27, 6.62], "O62": [6.75, 5.18, 2.92], "O63": [2.16, 5.92, 8.65], "Sr64": [9.96, 6.74, 9.65], "Sr65": [4.73, 6.64, 2.34], "Sr66": [5.03, 4.28, 4.93], "Sr67": [2.3, 3.32, 2.38], "Sr68": [2.48, 8.97, 5.35], "Sr69": [6.99, 7.32, 6.85], "Sr70": [1.75, 6.1, 11.19], "Sr71": [6.67, 0.59, 6.54], "Sr72": [11.78, 9.18, 2.56], "Sr73": [-0.04, 9.91, 10.06], "Sr74": [8.47, 0.95, 3.17], "Sr75": [4.3, 10.08, 8.4], "Sr76": [3.23, 9.9, 1.84], "Sr77": [10.38, 2.11, 9.43], "Sr78": [2.38, 1.46, 10.65], "Sr79": [1.27, 4.2, 7.23], "Sr80": [10.74, 3.95, 1.96], "Sr81": [6.41, 7.42, 10.43], "Sr82": [8.27, 7.2, 2.15], "Sr83": [10.73, 6.7, 5.3], "Ti84": [4.41, 4.39, 10.7], "Ti85": [0.86, 7.32, 8.16], "Ti86": [8.32, 4.26, 11.03], "Ti87": [5.77, 9.5, 4.38], "Ti88": [11.96, 0.8, 1.38], "Ti89": [1.63, 6.36, 3.08], "Ti90": [0.91, 0.54, 7.72], "Ti91": [4.81, 1.26, 2.72], "Ti92": [3.47, 1.47, 5.9], "Ti93": [6.34, 10.05, 1.13], "Ti94": [9.3, 10.22, 0.55], "Ti95": [7.97, 4.0, 7.76], "Ti96": [8.2, 10.2, 9.12], "Ti97": [0.95, 0.9, 4.45], "Ti98": [10.62, 2.98, 5.68], "Ti99": [3.86, 6.63, 7.9], "Ti100": [8.18, 4.41, 4.14], "Ti101": [8.75, 9.27, 4.61], "Ti102": [10.47, 10.13, 6.71], "Ti103": [6.5, 3.46, 2.02], "Ti104": [4.69, 3.03, 8.06], "Eu105": [6.41, 1.33, 10.59]}}, "gap_in_hse06_ev": 4.8, "gap_in_r2scan_ev": 3.48, "levels": [{"charges": "+1/0", "above_valence_edge_in_hse06_ev": 2.92, "below_conduction_edge_in_hse06_ev": 1.88, "above_valence_edge_in_r2scan_ev": 1.98}, {"charges": "0/−1", "above_valence_edge_in_hse06_ev": 4.11, "below_conduction_edge_in_hse06_ev": 0.68, "above_valence_edge_in_r2scan_ev": 3.43, "notes_on_hse06": ["Here a carrier lies mainly on the film's atoms beyond the defect's first neighbours at charge −1, in a trap that the film has anyway or that the defect made."]}], "vertical_levels": [{"from_charge": "+1", "to_charge": "0", "above_valence_edge_in_hse06_ev": 4.15, "below_conduction_edge_in_hse06_ev": 0.65}, {"from_charge": "0", "to_charge": "+1", "above_valence_edge_in_hse06_ev": 1.51, "below_conduction_edge_in_hse06_ev": 3.29}], "states_in_hse06": [{"charge": "+1", "unpaired_electrons": 6, "carriers": "on or beside the defect", "lowest_of_the_charges_tried_at_fermi_levels": "below 2.92 eV", "formation_energy_in_r2scan_ev": -1.97, "correction_included_in_hse06_ev": 0.16, "bonds_of_the_added_Eu": "O at 2.23, O at 2.31, O at 2.33, O at 2.39, O at 2.47, O at 2.56, O at 2.58 Å", "atoms_with_most_spin": [{"atom": "Eu105", "spin": 6.01}], "unpaired_electrons_tried_in_either_method": [6], "starts": {"HSE06": 2, "r²SCAN": 9}, "largest_force_ev_per_angstrom": 0.024, "relaxed_positions_of_atoms_that_moved_over_0.15_angstrom": {"O1": [6.12, 8.4, 1.07], "O12": [5.02, 10.86, 11.37], "O33": [8.07, 8.56, 9.18], "O35": [9.82, 10.93, 10.22], "O46": [6.65, 11.25, 8.86], "O53": [7.62, 10.7, 11.13], "O59": [11.77, 8.92, 7.31], "Sr73": [0.09, 9.86, 9.99], "Sr81": [6.31, 7.13, 10.38], "Ti96": [8.21, 10.32, 9.24], "Eu105": [6.26, 1.39, 10.63]}}, {"charge": "0", "unpaired_electrons": 7, "carriers": "on or beside the defect", "lowest_of_the_charges_tried_at_fermi_levels": "above 2.92 eV and below 4.11 eV", "formation_energy_in_r2scan_ev": 0.01, "bonds_of_the_added_Eu": "O at 2.35, O at 2.43, O at 2.49, O at 2.62, O at 2.77, O at 2.79, O at 2.87 Å", "atoms_with_most_spin": [{"atom": "Eu105", "spin": 6.92}], "unpaired_electrons_tried_in_either_method": [7], "starts": {"HSE06": 1, "r²SCAN": 10}, "largest_force_ev_per_angstrom": 0.014}, {"charge": "−1", "unpaired_electrons": 8, "carriers": "some trapped elsewhere in the film", "lowest_of_the_charges_tried_at_fermi_levels": "above 4.11 eV", "formation_energy_in_r2scan_ev": 3.44, "correction_included_in_hse06_ev": 0.07, "bonds_of_the_added_Eu": "O at 2.37, O at 2.43, O at 2.47, O at 2.51, O at 2.56, O at 2.73 Å", "atoms_with_most_spin": [{"atom": "Eu105", "spin": 6.91}, {"atom": "Ti95", "spin": 0.88, "from_the_added_atom_angstrom": 4.1, "bonds": "O at 1.79, O at 2.01, O at 2.02, O at 2.16, O at 2.19 Å"}], "unpaired_electrons_tried_in_either_method": [8], "starts": {"HSE06": 3, "r²SCAN": 11}, "largest_force_ev_per_angstrom": 0.028, "relaxed_positions_of_atoms_that_moved_over_0.15_angstrom": {"O1": [6.23, 8.22, 1.07], "O4": [8.09, 3.13, 9.65], "O12": [4.83, 10.43, 11.36], "O16": [10.27, 4.28, 10.92], "O26": [0.03, 1.62, 0.0], "O33": [8.11, 8.54, 9.12], "O35": [9.72, 11.03, 10.24], "O38": [6.0, 3.99, 0.23], "O50": [7.94, 5.77, 8.46], "O53": [7.53, 10.49, 11.1], "O59": [11.73, 8.94, 7.35], "Sr68": [2.63, 8.94, 5.37], "Sr75": [4.38, 10.11, 8.58], "Sr80": [10.76, 3.96, 2.13], "Sr81": [6.37, 6.97, 10.31], "Ti86": [8.52, 4.22, 11.12], "Eu105": [6.48, 1.51, 10.59]}}]}